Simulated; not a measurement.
{"formula": "Sr2IrZn", "space_group": "R3m", "property": "Bader charges", "method": {"name": "r²SCAN+rVV10, with Bader's analysis of the density", "program": "our DFT code", "known_error": "In our tests on over 100 crystals, our DFT code's and VASP's mean charges of an element differed by 0.01 e in the median, and by about 0.3 e at most, in perchlorates, where our DFT code's match a calculation with all the electrons."}, "notes": ["Sites are numbered by element in the order of the structure's list, and are given only where an element's atoms differ by 0.05 e or more.", "A Bader charge is not an oxidation state: in a salt it's usually smaller, and in an alloy it also counts how the atoms share the space.", "Our own script averages the atoms' charges, and gives any maximum of the density on a bond between two like atoms of a non-metal or metalloid to those atoms.", "Electrons between the atoms, as in an electride, count as an atom's unless the density has a maximum there.", "The values leave out spin–orbit coupling."], "values": {"mean_charges_e": {"Sr": 1.0, "Ir": -1.84, "Zn": -0.16}, "charges_of_unlike_sites_e": {"Sr1": 0.97, "Sr2": 1.03}, "mean_basin_volumes_Å3": {"Sr": 34.6, "Ir": 38.2, "Zn": 20.4}}, "structure": {"cell": {"a": 4.321, "c": 23.703}, "sites": [["Sr", "3a", 0, 0, 0], ["Sr", "3a", 0, 0, 0.1671], ["Ir", "3a", 0, 0, 0.4168], ["Zn", "3a", 0, 0, 0.7503]], "relaxed_in": "r²SCAN+rVV10", "starting_structure": "a calculated one from the Open Quantum Materials Database"}, "ground_state": {"method": "r²SCAN+rVV10", "program": "our DFT code", "energy_above_hull_meV_per_atom": 0, "magnetic_order": "none"}, "run_times": {"this_property": ["Our DFT code, r²SCAN+rVV10 single point with Bader charges (4 atoms, 2,025 k-points): 35 s on 4 vCPUs (AMD EPYC)."]}}